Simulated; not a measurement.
{"formula": "ZnGeN2", "space_group": "Pna2_1", "property": "core-level shift in X-ray photoemission", "of": {"line": "Ge 3d", "reference": "germanium, in space group 227"}, "method": {"name": "r²SCAN without spin–orbit coupling, with a core electron taken out of one atom in a supercell of 64 atoms, and the valence electrons relaxed (ΔSCF). Our own script subtracts the reference crystal's result", "program": "VASP 6.6.1, with our DFT code and pydefect 0.10.1 for a charged supercell's images", "known_error": "In our tests on 31 lines of mostly covalent crystals with a gap and no oxygen or halogen, it missed the measured shifts by 0.3 eV on average, usually too high, and by about 0.9 in diamond, AlN and ZnS, while in ionic oxides most shifts were about 1 eV too high."}, "notes": ["The hole leaves the supercell charged. The screening part includes a correction of +0.42 eV for its periodic images, with the electrons' permittivity of 5.5 to 5.6 that our DFT code gives in r²SCAN.", "Counted from the valence band's top, as the known error's measurements of such crystals are too, a shift tells as much of that top as of the atom's charge. Counted from the Fermi level, as most spectra are, the line would lie higher by up to that top's real distance from the conduction band. The top is r²SCAN's, whose error differs between kinds of state, so a small shift between two crystals with unlike tops may be the functional's.", "The reference is counted from its valence band's top, so the shift is higher than it would be from its Fermi level, by up to its gap. The reference's hole is corrected for its periodic images, and that is subtracted with it.", "A positive shift is a higher binding energy than the reference's. The initial-state part is from the level's depth in the ground state, and the screening part is positive where the hole is screened less well than in the reference. Satellites, vibrations and surfaces are left out.", "The level's depth is from the crystal's own cell, and the screening part from two runs of the supercell with the same settings, with the hole and without. There the hole's atom is a species of its own, and the others may have softer PAW files.", "The reference was calculated at its measured structure.", "The remaining notes are on the crystal's structure and ground state.", "The gap in r²SCAN is typically 20 to 30% too narrow, by our tests."], "structure": {"cell": {"a": 5.447, "b": 6.425, "c": 5.187}, "sites": [["Zn", "4a", 0.0837, 0.1245, 0], ["Ge", "4a", 0.0766, 0.6254, 0.0009], ["N", "4a", 0.0661, 0.61, 0.3596], ["N", "4a", 0.0979, 0.1403, 0.393]], "relaxed_in": "r²SCAN", "starting_structure": "a measured one from the Crystallography Open Database"}, "values": {"binding_energy_from_the_valence_band_top_eV": 28.86, "binding_energy_shift_eV": -0.5, "initial_state_part_eV": -1.14, "screening_part_eV": 0.64, "counted_from": "the valence band's top", "reference_counted_from": "the valence band's top"}, "ground_state": {"method": "r²SCAN", "program": "our DFT code", "energy_above_hull_meV_per_atom": 0, "magnetic_order": "none"}, "run_times": {"this_property": ["Our DFT code, r²SCAN DFPT permittivity and Born charges with their ground state (16 atoms, 96 k-points, 800-point k-mesh for the field's response in a reduced basis): 3.5 min on 16 vCPUs (Intel Xeon).", "Our DFT code, r²SCAN DFPT permittivity and Born charges with their ground state (2 atoms, 9×9×9 k-mesh, 12×12×12 non-uniform k-mesh for the field's response in a reduced basis): 34 s on 4 vCPUs (Intel Xeon).", "pydefect, image-charge correction, 2 runs: 1 to 2 s each on 4 vCPUs.", "Its runs, timed or not, include those on its reference."]}}